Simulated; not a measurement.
{"material": "Hg₀.₃₁₂₅Cd₀.₆₈₇₅S/InP on InP(110)", "family": "junctions between semiconductors of different families", "design": {"substrate": "InP", "face": "110", "first": "Hg0.3125Cd0.6875S", "second": "InP"}, "junction": "Hg₀.₃₁₂₅Cd₀.₆₈₇₅S/InP on InP(110)", "substrate": "InP", "face": "110", "method": "VASP. Each layer is strained to the substrate's lattice and relaxed in r²SCAN+rVV10. Its band edges are HSE06's, plus the shift that spin–orbit coupling gives the valence edge in r²SCAN. A superlattice of the two, relaxed in r²SCAN, lines them up. An alloy's conduction edge is the centre of its lowest unfolded valley. Its valence edge comes from the centre of its cell's three top levels, split again by the standard three-band formula, with its parents' calculated splitting under this strain and the cell's own strength of spin–orbit coupling.", "check_against_measurements": {"summary": "Against 14 measured junctions between families, the barrier for holes missed by 0.38 eV on average and by up to 0.75. Ten have germanium or its tin alloy as one side, six of them from one laboratory, and all ten steps came out too large in size. Only two join a III–V to a II–VI, and both came out about 0.2 eV too small. The other two, with silicon and copper chloride, came out 0.6 eV too small, and silicon-rich layers were left out of these rules after that was seen. Ten were measured on (001), where the offset depends on the interface's make-up, and all were calculated on (110). Barriers for electrons missed by 0.34 on average, their changes were no better than predicting none, and the gaps weren't scored.", "properties": {"barrier for holes": {"bar": "missed, with values 0.38 eV off on average against a bar of 0.34, though its error in a change is 0.17 where predicting no change has 0.49", "least_change_taken_as_resolved": "0.65 eV"}}, "failed": {"barrier for electrons": "an error in a change of 0.34 eV, against a bar of 0.17 and 0.33 for predicting no change"}}, "limits": "The atoms are at rest and the interfaces abrupt. Each layer is taken as coherent and uniform, whether or not it could be grown so. This method's gaps are mostly too small, by up to about 0.3 eV in cubic III–V compounds, 0.5 in cubic II–VI ones and 0.9 in ZnO, so it can close a narrow gap that is really open. Real interfaces between families mix and dope each other, which is left out. Against the centre of the top levels in cells of 256 atoms, in r²SCAN without spin–orbit coupling, an alloy's valence edge was mostly within 0.04 eV, but up to 0.12 too low in alloys of very unlike anions, whose highest, partly localised level lay up to 0.18 above it. The small cell also mixes the valleys, so the conduction edge can lie 0.3 eV above the cell's lowest level, and is then uncertain by about 0.1.", "definition": "A barrier is the step in energy that a carrier meets in passing from the first layer into the second, as the mean of the superlattice's two interfaces. For electrons it is the second layer's conduction edge less the first's, and for holes the first layer's valence edge less the second's.", "barriers_eV": {"HSE06": {"electrons": 0.493, "holes": -0.573}, "HSE06 with spin–orbit coupling": {"electrons": 0.493, "holes": -0.582}}, "alignment_as_calculated": "of type II, with electrons in the first layer and holes in the second, whose edges lie 0.89 eV apart, though its smaller barrier is near enough to zero for the method's error to change the type", "first_layer": {"material": "Hg0.3125Cd0.6875S", "cell": "one special quasirandom structure of 32 atoms", "unstrained_a_by_Vegards_law_A": 5.877, "mean_strain_in_plane_percent": 0.14, "strain_along_growth_axis_percent": -0.16, "mean_tensile_stress_in_plane_GPa": 0.1, "mean_bond_lengths_A": {"Cd–S": 2.539, "Hg–S": 2.561}, "band_gap_eV": {"HSE06": 1.491, "HSE06 with spin–orbit coupling": 1.473}, "HSE06_valleys_above_conduction_edge_eV": {"Γ": [0.0], "L": [1.94, 1.93, 1.97, 1.97], "X": [2.84, 2.83, 2.84], "Δ": [2.91, 2.91, 2.9]}, "splitting_of_top_two_valence_bands_from_its_parents_under_this_strain_eV": 0.007, "small_cells_own_highest_level_above_the_valence_edge_eV": 0.005, "structure_before_relaxing": {"cell_A": [[8.323, 0.0, 0.0], [0.0, 11.77, 0.0], [0.0, 0.0, 8.305]], "symbols": ["Hg", "S", "Cd", "S", "Hg", "S", "Hg", "S", "Cd", "S", "Hg", "S", "Cd", "S", "Cd", "S", "Hg", "S", "Cd", "S", "Cd", "S", "Cd", "S", "Cd", "S", "Cd", "S", "Cd", "S", "Cd", "S"], "positions_A": [[0.0, 0.0, 1.038], [0.0, 1.471, 3.114], [2.081, 2.942, 3.114], [2.081, 4.414, 1.038], [0.0, 0.0, 5.19], [0.0, 1.471, 7.266], [2.081, 2.942, 7.266], [2.081, 4.414, 5.19], [0.0, 5.885, 1.038], [0.0, 7.356, 3.114], [2.081, 8.828, 3.114], [2.081, 10.299, 1.038], [0.0, 5.885, 5.19], [0.0, 7.356, 7.266], [2.081, 8.828, 7.266], [2.081, 10.299, 5.19], [4.161, 0.0, 1.038], [4.161, 1.471, 3.114], [6.242, 2.942, 3.114], [6.242, 4.414, 1.038], [4.161, 0.0, 5.19], [4.161, 1.471, 7.266], [6.242, 2.942, 7.266], [6.242, 4.414, 5.19], [4.161, 5.885, 1.038], [4.161, 7.356, 3.114], [6.242, 8.828, 3.114], [6.242, 10.299, 1.038], [4.161, 5.885, 5.19], [4.161, 7.356, 7.266], [6.242, 8.828, 7.266], [6.242, 10.299, 5.19]]}, "structure_after_relaxing": {"cell_A": [[8.323, 0.0, 0.0], [0.0, 11.77, 0.0], [0.0, 0.0, 8.298]], "symbols": ["Hg", "S", "Cd", "S", "Hg", "S", "Hg", "S", "Cd", "S", "Hg", "S", "Cd", "S", "Cd", "S", "Hg", "S", "Cd", "S", "Cd", "S", "Cd", "S", "Cd", "S", "Cd", "S", "Cd", "S", "Cd", "S"], "positions_A": [[-0.003, -0.002, 1.04], [-0.001, 1.498, 3.112], [2.085, 2.943, 3.109], [2.082, 4.434, 1.054], [-0.007, -0.005, 5.185], [-0.011, 1.491, 7.262], [2.086, 2.959, 7.258], [2.082, 4.436, 5.165], [-0.005, 5.883, 1.033], [-0.018, 7.342, 3.113], [2.083, 8.81, 3.118], [2.081, 10.285, 1.026], [-0.005, 5.883, 5.191], [-0.002, 7.353, 7.261], [2.079, 8.809, 7.258], [2.092, 10.297, 5.202], [4.166, 0.002, 1.039], [4.162, 1.486, 3.127], [6.237, 2.95, 3.112], [6.242, 4.417, 1.038], [4.161, -0.002, 5.182], [4.175, 1.478, 7.246], [6.238, 2.956, 7.262], [6.242, 4.417, 5.187], [4.167, 5.884, 1.033], [4.183, 7.34, 3.112], [6.244, 8.824, 3.117], [6.243, 10.272, 1.037], [4.167, 5.883, 5.191], [4.162, 7.353, 7.261], [6.242, 8.815, 7.257], [6.223, 10.286, 5.188]]}}, "second_layer": {"material": "InP", "cell": "four atoms", "unstrained_a_by_Vegards_law_A": 5.885, "mean_strain_in_plane_percent": 0.0, "strain_along_growth_axis_percent": -0.0, "mean_tensile_stress_in_plane_GPa": -0.0, "mean_bond_lengths_A": {"In–P": 2.548}, "band_gap_eV": {"HSE06": 1.411, "HSE06 with spin–orbit coupling": 1.384}, "HSE06_valleys_above_conduction_edge_eV": {"Γ": [0.0], "L": [0.81, 0.81, 0.81, 0.81], "X": [0.97, 0.97, 0.97], "Δ": [1.04, 1.04, 1.04]}, "r2SCAN_splitting_of_top_two_valence_bands_eV": 0.0, "structure_before_relaxing": {"cell_A": [[4.161, 0.0, 0.0], [0.0, 5.885, 0.0], [0.0, 0.0, 4.161]], "symbols": ["In", "P", "In", "P"], "positions_A": [[0.0, 0.0, 1.04], [0.0, 1.471, 3.121], [2.081, 2.942, 3.121], [2.081, 4.414, 1.04]]}, "structure_after_relaxing": {"cell_A": [[4.161, 0.0, 0.0], [0.0, 5.885, 0.0], [0.0, 0.0, 4.161]], "symbols": ["In", "P", "In", "P"], "positions_A": [[0.0, 0.0, 1.04], [0.0, 1.471, 3.121], [2.081, 2.942, 3.121], [2.081, 4.414, 1.04]]}}, "superlattice_before_relaxing": {"cell_A": [[8.323, 0.0, 0.0], [0.0, 11.77, 0.0], [0.0, 0.0, 33.242]], "symbols": ["Hg", "S", "Cd", "S", "Hg", "S", "Hg", "S", "Cd", "S", "Hg", "S", "Cd", "S", "Cd", "S", "Hg", "S", "Cd", "S", "Cd", "S", "Cd", "S", "Cd", "S", "Cd", "S", "Cd", "S", "Cd", "S", "Hg", "S", "Cd", "S", "Hg", "S", "Hg", "S", "Cd", "S", "Hg", "S", "Cd", "S", "Cd", "S", "Hg", "S", "Cd", "S", "Cd", "S", "Cd", "S", "Cd", "S", "Cd", "S", "Cd", "S", "Cd", "S", "In", "P", "In", "P", "In", "P", "In", "P", "In", "P", "In", "P", "In", "P", "In", "P", "In", "P", "In", "P", "In", "P", "In", "P", "In", "P", "In", "P", "In", "P", "In", "P", "In", "P", "In", "P", "In", "P", "In", "P", "In", "P", "In", "P", "In", "P", "In", "P", "In", "P", "In", "P", "In", "P", "In", "P", "In", "P", "In", "P", "In", "P", "In", "P"], "positions_A": [[8.32, 11.768, 1.04], [8.321, 1.498, 3.112], [2.085, 2.943, 3.109], [2.082, 4.434, 1.054], [8.316, 11.765, 5.185], [8.312, 1.491, 7.262], [2.086, 2.959, 7.258], [2.082, 4.436, 5.165], [8.318, 5.883, 1.033], [8.305, 7.342, 3.113], [2.083, 8.81, 3.118], [2.081, 10.285, 1.026], [8.318, 5.883, 5.191], [8.321, 7.353, 7.261], [2.079, 8.809, 7.258], [2.092, 10.297, 5.202], [4.166, 0.002, 1.039], [4.162, 1.486, 3.127], [6.237, 2.95, 3.112], [6.242, 4.417, 1.038], [4.161, 11.768, 5.182], [4.175, 1.478, 7.246], [6.238, 2.956, 7.262], [6.242, 4.417, 5.187], [4.167, 5.884, 1.033], [4.183, 7.34, 3.112], [6.244, 8.824, 3.117], [6.243, 10.272, 1.037], [4.167, 5.883, 5.191], [4.162, 7.353, 7.261], [6.242, 8.815, 7.257], [6.223, 10.286, 5.188], [8.32, 11.768, 9.339], [8.321, 1.498, 11.411], [2.085, 2.943, 11.408], [2.082, 4.434, 9.352], [8.316, 11.765, 13.483], [8.312, 1.491, 15.56], [2.086, 2.959, 15.557], [2.082, 4.436, 13.464], [8.318, 5.883, 9.332], [8.305, 7.342, 11.411], [2.083, 8.81, 11.416], [2.081, 10.285, 9.325], [8.318, 5.883, 13.489], [8.321, 7.353, 15.559], [2.079, 8.809, 15.557], [2.092, 10.297, 13.5], [4.166, 0.002, 9.338], [4.162, 1.486, 11.425], [6.237, 2.95, 11.41], [6.242, 4.417, 9.336], [4.161, 11.768, 13.48], [4.175, 1.478, 15.544], [6.238, 2.956, 15.561], [6.242, 4.417, 13.486], [4.167, 5.884, 9.331], [4.183, 7.34, 11.411], [6.244, 8.824, 11.415], [6.243, 10.272, 9.335], [4.167, 5.883, 13.49], [4.162, 7.353, 15.559], [6.242, 8.815, 15.555], [6.223, 10.286, 13.486], [0.0, 0.0, 17.637], [0.0, 1.471, 19.718], [2.081, 2.942, 19.718], [2.081, 4.414, 17.637], [0.0, 0.0, 21.798], [0.0, 1.471, 23.879], [2.081, 2.942, 23.879], [2.081, 4.414, 21.798], [0.0, 0.0, 25.96], [0.0, 1.471, 28.04], [2.081, 2.942, 28.04], [2.081, 4.414, 25.96], [0.0, 0.0, 30.121], [0.0, 1.471, 32.202], [2.081, 2.942, 32.202], [2.081, 4.414, 30.121], [0.0, 5.885, 17.637], [0.0, 7.356, 19.718], [2.081, 8.828, 19.718], [2.081, 10.299, 17.637], [0.0, 5.885, 21.798], [0.0, 7.356, 23.879], [2.081, 8.828, 23.879], [2.081, 10.299, 21.798], [0.0, 5.885, 25.96], [0.0, 7.356, 28.04], [2.081, 8.828, 28.04], [2.081, 10.299, 25.96], [0.0, 5.885, 30.121], [0.0, 7.356, 32.202], [2.081, 8.828, 32.202], [2.081, 10.299, 30.121], [4.161, 0.0, 17.637], [4.161, 1.471, 19.718], [6.242, 2.942, 19.718], [6.242, 4.414, 17.637], [4.161, 0.0, 21.798], [4.161, 1.471, 23.879], [6.242, 2.942, 23.879], [6.242, 4.414, 21.798], [4.161, 0.0, 25.96], [4.161, 1.471, 28.04], [6.242, 2.942, 28.04], [6.242, 4.414, 25.96], [4.161, 0.0, 30.121], [4.161, 1.471, 32.202], [6.242, 2.942, 32.202], [6.242, 4.414, 30.121], [4.161, 5.885, 17.637], [4.161, 7.356, 19.718], [6.242, 8.828, 19.718], [6.242, 10.299, 17.637], [4.161, 5.885, 21.798], [4.161, 7.356, 23.879], [6.242, 8.828, 23.879], [6.242, 10.299, 21.798], [4.161, 5.885, 25.96], [4.161, 7.356, 28.04], [6.242, 8.828, 28.04], [6.242, 10.299, 25.96], [4.161, 5.885, 30.121], [4.161, 7.356, 32.202], [6.242, 8.828, 32.202], [6.242, 10.299, 30.121]]}, "superlattice_after_relaxing": {"cell_A": [[8.323, 0.0, 0.0], [0.0, 11.77, 0.0], [0.0, 0.0, 33.242]], "symbols": ["Hg", "S", "Cd", "S", "Hg", "S", "Hg", "S", "Cd", "S", "Hg", "S", "Cd", "S", "Cd", "S", "Hg", "S", "Cd", "S", "Cd", "S", "Cd", "S", "Cd", "S", "Cd", "S", "Cd", "S", "Cd", "S", "Hg", "S", "Cd", "S", "Hg", "S", "Hg", "S", "Cd", "S", "Hg", "S", "Cd", "S", "Cd", "S", "Hg", "S", "Cd", "S", "Cd", "S", "Cd", "S", "Cd", "S", "Cd", "S", "Cd", "S", "Cd", "S", "In", "P", "In", "P", "In", "P", "In", "P", "In", "P", "In", "P", "In", "P", "In", "P", "In", "P", "In", "P", "In", "P", "In", "P", "In", "P", "In", "P", "In", "P", "In", "P", "In", "P", "In", "P", "In", "P", "In", "P", "In", "P", "In", "P", "In", "P", "In", "P", "In", "P", "In", "P", "In", "P", "In", "P", "In", "P", "In", "P", "In", "P", "In", "P"], "positions_A": [[8.321, 11.839, 0.851], [8.32, 1.356, 3.114], [2.083, 2.793, 3.126], [2.081, 4.334, 1.058], [8.315, 11.638, 5.188], [8.313, 1.368, 7.266], [2.086, 2.837, 7.255], [2.081, 4.314, 5.159], [8.323, 5.867, 0.987], [8.302, 7.223, 3.139], [2.083, 8.686, 3.116], [2.081, 10.238, 1.056], [8.317, 5.757, 5.21], [8.32, 7.23, 7.274], [2.078, 8.685, 7.257], [2.09, 10.171, 5.201], [4.162, 0.074, 0.86], [4.161, 1.347, 3.136], [6.237, 2.798, 3.13], [6.242, 4.332, 1.058], [4.158, 11.639, 5.19], [4.174, 1.355, 7.25], [6.239, 2.83, 7.257], [6.242, 4.294, 5.183], [4.161, 5.867, 0.984], [4.186, 7.221, 3.136], [6.245, 8.714, 3.108], [6.242, 10.232, 1.058], [4.167, 5.759, 5.21], [4.161, 7.23, 7.274], [6.242, 8.692, 7.254], [6.223, 10.161, 5.188], [8.32, 11.648, 9.343], [8.319, 1.374, 11.419], [2.083, 2.816, 11.405], [2.081, 4.309, 9.352], [8.322, 11.637, 13.486], [8.333, 1.412, 15.56], [2.086, 3.038, 15.753], [2.082, 4.29, 13.469], [8.319, 5.758, 9.341], [8.304, 7.217, 11.422], [2.084, 8.679, 11.396], [2.081, 10.165, 9.319], [8.328, 5.74, 13.486], [8.32, 7.28, 15.546], [2.079, 8.805, 15.626], [2.094, 10.171, 13.477], [4.165, -0.118, 9.341], [4.163, 1.365, 11.429], [6.237, 2.827, 11.394], [6.241, 4.295, 9.328], [4.154, 11.652, 13.484], [4.153, 1.398, 15.547], [6.238, 2.907, 15.607], [6.242, 4.292, 13.47], [4.165, 5.759, 9.34], [4.184, 7.214, 11.422], [6.245, 8.7, 11.4], [6.243, 10.152, 9.328], [4.157, 5.742, 13.488], [4.162, 7.279, 15.549], [6.242, 8.814, 15.615], [6.22, 10.172, 13.463], [0.001, 0.029, 17.678], [-0.003, 1.58, 19.701], [2.081, 3.04, 19.746], [2.081, 4.535, 17.694], [0.001, 0.113, 21.789], [0.001, 1.587, 23.869], [2.081, 3.058, 23.89], [2.081, 4.528, 21.813], [0.0, 0.113, 25.946], [0.0, 1.584, 28.025], [2.081, 3.057, 28.048], [2.081, 4.529, 25.969], [0.001, 0.098, 30.091], [0.001, 1.577, 32.155], [2.081, 3.012, 32.148], [2.081, 4.543, 30.124], [-0.031, 5.933, 17.693], [-0.003, 7.478, 19.712], [2.081, 8.951, 19.712], [2.08, 10.363, 17.613], [-0.001, 5.999, 21.792], [0.0, 7.47, 23.874], [2.081, 8.941, 23.884], [2.081, 10.41, 21.804], [-0.0, 6.0, 25.956], [0.0, 7.471, 28.034], [2.081, 8.942, 28.05], [2.081, 10.413, 25.966], [0.0, 6.021, 30.129], [0.0, 7.421, 32.236], [2.081, 8.859, 32.182], [2.081, 10.401, 30.146], [4.161, 0.027, 17.676], [4.166, 1.579, 19.698], [6.243, 3.061, 19.714], [6.241, 4.467, 17.605], [4.162, 0.113, 21.787], [4.161, 1.586, 23.868], [6.242, 3.057, 23.882], [6.242, 4.524, 21.801], [4.162, 0.114, 25.946], [4.162, 1.584, 28.027], [6.242, 3.058, 28.045], [6.242, 4.528, 25.964], [4.161, 0.098, 30.094], [4.161, 1.576, 32.159], [6.242, 3.011, 32.147], [6.242, 4.543, 30.122], [4.192, 5.934, 17.696], [4.165, 7.479, 19.714], [6.243, 8.958, 19.717], [6.243, 10.363, 17.611], [4.164, 5.999, 21.792], [4.162, 7.47, 23.875], [6.243, 8.941, 23.886], [6.243, 10.413, 21.809], [4.162, 6.0, 25.956], [4.162, 7.472, 28.034], [6.242, 8.942, 28.051], [6.242, 10.413, 25.968], [4.161, 6.021, 30.128], [4.161, 7.421, 32.234], [6.242, 8.858, 32.18], [6.242, 10.401, 30.147]]}, "run_times": ["r²SCAN+rVV10 relaxation of a strained layer in VASP, 2 runs (4 to 32 atoms): 53 to 1,526 s each on 16 vCPUs (Intel Xeon).", "r²SCAN and HSE06 levels of a strained layer in VASP, 2 runs (4 to 32 atoms): 90 to 1,976 s each on 16 vCPUs (Intel Xeon).", "r²SCAN levels of a strained layer, without and with spin–orbit coupling, in VASP, 2 runs (4 to 32 atoms): 52 to 781 s each on 16 vCPUs (AMD EPYC, Intel Xeon).", "r²SCAN relaxation of the superlattice in VASP (128 atoms): 5,258 s on 60 vCPUs (AMD EPYC)."]}